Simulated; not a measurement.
{"property": "core-level binding energies and their shifts (XPS)", "molecule": "BMe3", "molecule_name": "trimethylborane", "structure_from": "One conformer of a single free molecule, which r²SCAN+rVV10 in our DFT code relaxed from the learned potential OrbMol's. Some such vapours are largely dimers, and some of these compounds may never have been made.", "series": ["Core levels of compounds of B, as free molecules, changing the ligands", "Core levels of the compounds MMe3, as free molecules, changing the central atom M"], "definition": "A binding energy is the energy that takes one electron out of that atom's core shell, with the other electrons relaxed and the nuclei held, as in the main line of an X-ray photoelectron spectrum (XPS). It counts from the vacuum level. A shift is this line less the other, so that a positive one is a higher binding energy. Its initial-state part is the change in the depth of the shell's Kohn–Sham level without a hole, and its final-state part is the rest, which is negative where the hole is better screened. Satellites, multiplets and vibrations are left out.", "method": "Plane-wave PAW DFT in VASP 6.6.1, in r²SCAN, HSE06, RPBE and PBEsol, all on that one structure, with a cutoff of 450 eV, real-space projectors, Gaussian smearing of 0.05 eV and a cube 15 Å wide, with the Coulomb kernel cut off. The PAW files are B, C and H. Each energy is the difference of two self-consistent total energies, with and without the hole (ΔSCF). The hole is spherical and has no spin, and the rest of the core is frozen. The runs have no spin. The electron leaves the molecule. With a hole the bands' fillings are held, with few or no empty bands, so VASP's warnings of too few bands and of their order are expected. The energy is minimised until a step gains under 3 meV, or for at most 40 steps (twice, if those still gain over 30), in PBEsol from the ground state's orbitals, and then in each other functional from the last one's. That aims at the state which grows out of the ground state, though where the hole pulls an empty level down, electrons can drift into it. Charges are Bader's, from critic2, and count the hole's own. They're only a rough guide to a shift, since a hole makes its atom's basin swell, and the border between two atoms of one element moves easily.", "scale": "The calculation gives only differences, so each functional is made to match one measured line of each element, which no shift depends on: B 1s at 199.98 eV in BCl3 gas (as given by Beach, 1985); C 1s at 290.84 eV in CH4 gas (as given by Wang and Chong, 2025).", "known_errors": "Our lab check was on free molecules. r²SCAN missed 90 measured shifts between two gases or two atoms of one by 0.14 eV on average, or 7% of their mean size (HSE06 by 0.16 eV, RPBE by 0.21 eV and PBEsol by 0.17 eV), and by 0.8 at most, and had the right sign in 86 of the 86 of 0.2 eV or more. That met our own marks. On the molecules by which we chose the PAW files, r²SCAN's shifts differed on average from those of all-electron PySCF, whose whole core relaxes, by 0.10 eV for B (3%; 5 molecules; 0.12 eV in the final-state part alone) and 0.05 eV for C (1%; 10 molecules; 0.03 eV in the final-state part alone). A line also depends on its structure: bonds 0.02 Å shorter moved one molecule's Hf 4f by 0.22 eV.", "second_code": "PySCF repeated the shifts on the same structures, also with a spherical hole that has no spin, but always in the line's own shell, and with the whole core relaxed. Its r²SCAN has all electrons, scalar relativity (X2C), and Dyall's triple-zeta basis, with its core functions on the hole's atom. That missed 84 of our check's measured shifts by 0.14 eV on average, or 7%, where VASP's r²SCAN missed them by 0.13. Its CCSD(T) correlates the valence of a Hartree–Fock state, in which our own script holds the hole as a fixed potential. It has no relativity, and def2-TZVP, which is uncontracted on the hole's atom. That missed 59 of our check's measured shifts by 0.07 eV on average, or 3%, where VASP's r²SCAN missed them by 0.10.", "lines": [{"line": "B 1s", "atom": "B1", "which_is": "B bonded to 3 C", "atoms_like_it_with_itself": 1, "bond_lengths_ang": {"C": [1.57, 1.57, 1.57]}, "binding_energy_eV": {"r²SCAN": 195.92, "HSE06": 195.84, "RPBE": 196.17, "PBEsol": 196.16}, "shifts": [{"from": "free BCl3's B bonded to 3 Cl", "eV": {"r²SCAN": -4.06, "HSE06": -4.14, "RPBE": -3.81, "PBEsol": -3.82}, "initial-state_part_in_r²SCAN_eV": -4.73, "final-state_part_in_r²SCAN_eV": 0.67}], "that_shift_in_PySCF": {"eV": {"r²SCAN": -4.06, "CCSD(T)": -3.96}}, "in_r²SCAN": {"bader_charge_without_and_with_the_hole_e": [1.97, 0.16]}}, {"line": "C 1s", "atom": "C2", "which_is": "C bonded to 3 H and B", "atoms_like_it_with_itself": 3, "bond_lengths_ang": {"H": [1.09, 1.09, 1.1], "B": [1.57]}, "binding_energy_eV": {"r²SCAN": 289.89, "HSE06": 289.91, "RPBE": 289.88, "PBEsol": 289.94}, "shifts": [{"from": "free CH4's C bonded to 4 H", "eV": {"r²SCAN": -0.95, "HSE06": -0.93, "RPBE": -0.96, "PBEsol": -0.9}, "initial-state_part_in_r²SCAN_eV": -0.4, "final-state_part_in_r²SCAN_eV": -0.55}], "that_shift_in_PySCF": {"eV": {"r²SCAN": -0.96, "CCSD(T)": -0.94}}, "in_r²SCAN": {"bader_charge_without_and_with_the_hole_e": [-0.62, -1.35]}}], "agreement_of_the_functionals": {"shifts_whose_sign_they_agree_on": 2, "shifts_whose_sign_they_disagree_on": 0, "their_mean_span": "0.20 eV, or 8% of the shifts' mean size"}, "structure": {"about": "In Å. The atoms with lines are numbered.", "atoms": ["B1 0.00 0.00 0.00", "C2 1.04 -0.23 -1.15", "H 1.82 0.54 -1.06", "H 0.60 -0.05 -2.14", "H 1.53 -1.20 -1.16", "C -0.08 -1.00 1.20", "H 0.82 -0.84 1.81", "H -0.94 -0.87 1.86", "H -0.02 -2.05 0.88", "C -0.94 1.25 -0.04", "H -1.12 1.69 0.94", "H -1.92 0.89 -0.38", "H -0.64 2.04 -0.74"]}, "run_times": ["a molecule's ground state and core hole in PySCF, in r²SCAN, 2 runs (13 atoms): 86 to 98 s each on 16 vCPUs (Intel Xeon).", "a molecule's ground state and core hole in PySCF, in CCSD(T), 2 runs (13 atoms): 231 to 238 s each on 16 vCPUs (AMD EPYC, Intel Xeon)."]}